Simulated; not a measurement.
{"formula": "La4N2S3", "space_group": "Pnnm", "property": "lattice thermal conductivity", "of": {"temperature_K": 300}, "method": {"name": "the phonons' Boltzmann equation with three-phonon, four-phonon and isotope scattering, and wave-like tunnelling between branches, on forces from r²SCAN", "program": "The DFT code, phono3py 4.13 and FourPhonon 1.3, with our own scripts for the force constants", "known_error": "In our test of r²SCAN near 300 K on 44 crystals that are bonded in three dimensions, it lay typically 13% above single crystals' measured values and 50% above polycrystals', and one in ten was off by a factor of 2."}, "notes": ["The crystal is taken as perfectly ordered, and any mixing of its elements on one kind of site, as in a solid solution, would usually lower the conductivity, and greatly if their masses differ widely.", "The conductivity is a mean over directions, for the perfect lattice as it is at 0 K, whether or not that survives to this temperature.", "The force constants were fitted to the forces in 78 randomly displaced supercells, with Born charges found by perturbation theory with r²SCAN.", "The strongest bonds set the cubic forces' share, which says little of a loosely held atom.", "The carriers' medians are weighted by the heat that each mode carries, and that of the free path needn't be the product of the other two. These medians follow whichever modes still carry the heat, so more scattering can raise them.", "The carriers' speed along a direction is only its part that way, and the figures that name no direction are of the mean.", "Branches are counted from the lowest at each wavevector.", "The phonons' mesh has 405 wavevectors, and a listed mode's share of the heat is that of all its equivalent wavevectors together. The modes nearest Γ also stand for the longer waves that the mesh misses, so their shares, and those of the lowest frequencies, depend on the mesh.", "Tunnelling between branches is in the conductivity, and is left out of the shares of the heat and of the medians.", "The grains' walls are taken to scatter every phonon. The values by axis within one grain have the bulk crystal's tunnelling.", "An element's sites are numbered in the order in which the structure lists them.", "Wavevectors q are in the reciprocal axes of the conventional cell.", "The remaining notes are on the crystal's structure and ground state.", "The gap in r²SCAN is typically 20 to 30% too narrow, by our tests."], "values": {"conductivity_W_per_m_K": 3.5, "conductivity_by_axis_W_per_m_K": {"a": 2.1, "b": 2.3, "c": 6.1}, "isotopically_pure_conductivity_W_per_m_K": 3.5, "conductivity_in_100_nm_grains_W_per_m_K": 2.6, "conductivity_by_axis_within_one_100_nm_grain_W_per_m_K": {"a": 1.5, "b": 1.5, "c": 4.6}, "frequency_below_which_heat_is_carried_in_100_nm_grains_cm-1": {"50%": 62, "90%": 197}, "percent_of_heat_by_the_lowest_three_branches_in_100_nm_grains": 44, "lattice_thermal_diffusivity_mm2_per_s": 2.3, "isochoric_heat_capacity_MJ_per_m3_K": 1.56, "heat_carriers": {"median_free_path_nm": 26, "median_speed_km_per_s": 2.3, "median_lifetime_ps": 11, "percent_of_heat_capacity_that_carries_half_the_heat": 1.6}, "heat_carriers_along_the_best_direction": {"median_speed_km_per_s": 2.0, "median_lifetime_ps": 9.1, "percent_of_heat_capacity_that_carries_half_the_heat": 1.7}, "heat_carriers_along_the_worst_direction": {"median_speed_km_per_s": 1.4, "median_lifetime_ps": 11, "percent_of_heat_capacity_that_carries_half_the_heat": 0.69}, "frequency_below_which_heat_is_carried_cm-1": {"50%": 50, "90%": 138}, "percent_of_heat_by_frequency_cm-1": {"0 to 50": 50, "50 to 100": 34, "100 to 150": 8, "150 to 200": 2, "200 to 250": 1, "250 to 300": 1, "300 to 350": 2, "over 350": 4}, "percent_of_heat_by_branch": {"1": 21, "2": 17, "3": 16, "4": 10, "5": 9, "6": 3, "7 to 54": 25}, "modes_that_carry_the_most_heat": [{"branch": 3, "at": "q = (0, 0, 1/15)", "equivalent_wavevectors": 2, "frequency_cm-1": 29, "speed_km_per_s": 5.2, "lifetime_ps": 44, "percent_of_heat": 2.7}, {"branch": 3, "at": "q = (1/9, 0, 1/15)", "equivalent_wavevectors": 4, "frequency_cm-1": 37, "speed_km_per_s": 4.8, "lifetime_ps": 25, "percent_of_heat": 2.5}, {"branch": 3, "at": "q = (1/9, 0, 0)", "equivalent_wavevectors": 2, "frequency_cm-1": 16, "speed_km_per_s": 2.9, "lifetime_ps": 120, "percent_of_heat": 2.4}, {"branch": 1, "at": "q = (0, 0, 1/15)", "equivalent_wavevectors": 2, "frequency_cm-1": 16, "speed_km_per_s": 2.9, "lifetime_ps": 120, "percent_of_heat": 2.2}, {"branch": 4, "at": "q = (0, 1/3, 0)", "equivalent_wavevectors": 2, "frequency_cm-1": 37, "speed_km_per_s": 4.9, "lifetime_ps": 26, "percent_of_heat": 2.2}, {"branch": 2, "at": "q = (0, 1/3, 1/15)", "equivalent_wavevectors": 4, "frequency_cm-1": 25, "speed_km_per_s": 2.7, "lifetime_ps": 52, "percent_of_heat": 2.0}, {"branch": 5, "at": "q = (1/9, 1/3, 1/15)", "equivalent_wavevectors": 8, "frequency_cm-1": 51, "speed_km_per_s": 4.2, "lifetime_ps": 12, "percent_of_heat": 1.9}, {"branch": 2, "at": "q = (1/9, 1/3, 1/15)", "equivalent_wavevectors": 8, "frequency_cm-1": 29, "speed_km_per_s": 2.6, "lifetime_ps": 32, "percent_of_heat": 1.8}], "heat_capacity_weighted_anharmonic_linewidth_percent_of_frequency": 2.1, "cubic_forces_at_classical_thermal_displacements_percent_of_harmonic": 14, "four_phonon_percent_of_heat_carrying_phonons_scattering": 6, "tunnelling_percent_of_conductivity": 6}, "structure": {"cell": {"a": 6.719, "b": 15.664, "c": 4.087}, "sites": [["La", "4g", 0.2197, 0.4349, 0], ["La", "4g", 0.2713, 0.1555, 0], ["N", "4g", 0.1271, 0.5831, 0], ["S", "2a", 0, 0, 0], ["S", "4g", 0.2892, 0.7985, 0]], "relaxed_in": "r²SCAN", "starting_structure": "a calculated one from the Materials Project"}, "ground_state": {"method": "r²SCAN", "program": "dft", "energy_above_hull_meV_per_atom": 0, "magnetic_order": "none"}, "notes_on_the_results": {"notes": ["The conductivity would be 7% higher without four-phonon scattering, and 1% lower in the relaxation-time approximation.", "Our own correction for the longest sound waves, which phono3py's mesh samples poorly, gives 11% of the conductivity.", "Tunnelling isn't calculated again for the mean values without four-phonon scattering, with one isotope of each element and in grains, but is held at 0.23 W/(m K).", "By the fitted force constants, the lowest optical mode at Γ is 37 cm⁻¹, moving the atoms mostly along a, with 89% of its kinetic energy on La (47% on La1 and 42% on La2); and the lowest mode of the waves that double the cell, at q = (1/2, 0, 0), is 23 cm⁻¹, with 70% of its kinetic energy on La (44% on La2 and 26% on La1) and 27% on S (19% on S2). Under 40 cm⁻¹ the fit can be off by tens of cm⁻¹, and can hide a weak instability.", "A separate calculation of its harmonic spectrum, by frozen waves, found no imaginary mode at its own wavevectors."]}, "run_times": {"this_property": ["Drawing of randomly displaced supercells: 2 s on 4 vCPUs (AMD EPYC).", "r²SCAN single point, 82 runs: from 9 s (54 atoms, 4 k-points) to 70 s (90 atoms, 12 k-points) on 16 vCPUs, summing to 31 min.", "r²SCAN DFPT permittivity and Born charges with their ground state (18 atoms, 32 k-points, further k-points of its own for the field's response): 51 s on 16 vCPUs (AMD EPYC).", "phono3py and FourPhonon, phonon Boltzmann transport with three-phonon scattering and randomly sampled four-phonon processes, after a fit of force constants to given forces (18 atoms, 405 three-phonon q-points): 4.0 min on 16 vCPUs (AMD EPYC).", "Together these used 9.7 vCPU-hours."]}}